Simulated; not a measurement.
{"formula": "MgCd3O4", "space_group": "P-43m", "property": "effective masses", "method": {"name": "r²SCAN without spin–orbit coupling or phonons, as the bare bands' conductivity masses, averaged over each edge's carriers at 300 K", "program": "The DFT code and BoltzTraP2 26.3.1"}, "notes": ["The distance to the next band is the least at one k-point, among the states within 0.1 eV of the edge.", "The remaining notes are on the crystal's structure and ground state.", "The gap of an oxide of Zn, Cd, In or tetravalent Sn in r²SCAN is often half the real one."], "caution": "Some of these results are doubtful; see the notes after them.", "values": {"electron_mass_mₑ": 0.19, "electron_density_of_states_mass_mₑ": 0.18, "effective_density_of_conduction_states_at_300_K_per_cm3": 2e+18, "conduction_bottom_at": "Γ", "distance_to_the_next_conduction_band_eV": 4.8, "hole_mass_mₑ": 2.6, "hole_density_of_states_mass_mₑ": 9.3, "effective_density_of_valence_states_at_300_K_per_cm3": 7.1e+20, "valence_top_at": "M", "distance_to_the_next_valence_band_eV": 0.0}, "structure": {"cell": {"a": 4.938}, "sites": [["Mg", "1a", 0, 0, 0], ["Cd", "3c", 0, 0.5, 0.5], ["O", "4e", 0.2315, 0.2315, 0.2315]], "relaxed_in": "r²SCAN", "starting_structure": "a calculated one from the Alexandria database"}, "ground_state": {"method": "r²SCAN", "program": "dft", "energy_above_hull_meV_per_atom": 110, "magnetic_order": "none"}, "notes_on_the_results": {"notes": ["The gap of these bands, 0.86 eV, is well under HSE06's with spin–orbit coupling, 1.82, so a light band's mass is probably too light.", "The remaining notes are on the crystal's structure and ground state.", "Another structure of this formula, one built by analogy with a form of CaCd₃O₄, in space group Cmmm, lies 49 meV per atom below the crystal."], "on_the_method": {"known_error": "These bands' gap is far from HSE06's, which our tests don't cover, and a light band's mass can then be off by a factor of two or more."}}, "run_times": {"this_property": ["r²SCAN single point with band energies, 4 runs (8 atoms, 256 k-points): from 6 s (bands at 1 k-point) to 18 s (bands at 146 k-points) on 4 vCPUs (AMD EPYC), summing to 41 s.", "r²SCAN single point with band energies, 3 runs (8 atoms, 256 k-points): from 6 s (bands at 247 k-points) to 11 s (bands at 320 k-points) on 16 vCPUs, summing to 27 s.", "BoltzTraP2, band interpolation and Boltzmann transport (8 atoms, 6 bands, 415 irreducible k-points): 23 s on 4 vCPUs (AMD EPYC).", "Together these used 11 vCPU-minutes."]}}